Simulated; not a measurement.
{"formula": "SrCa3Br8", "space_group": "R-3m", "property": "band gap", "method": {"name": "HSE06, without phonons or spin–orbit coupling, but for the values that name the coupling", "program": "dft"}, "values": {"band_gap_eV": 5.67, "gap_type": "direct", "valence_top_at": "Γ", "conduction_bottom_at": "Γ", "least_direct_gap_eV": 5.67, "band_gap_with_spin_orbit_eV": 5.59}, "structure": {"cell": {"a": 8.642, "c": 18.519}, "sites": [["Sr", "3a", 0, 0, 0], ["Ca", "9e", 0.5, 0, 0], ["Br", "6c", 0, 0, 0.2502], ["Br", "18h", 0.1599, 0.8401, 0.583]], "relaxed_in": "r²SCAN+rVV10", "starting_structure": "a calculated one from the Alexandria database"}, "ground_state": {"method": "r²SCAN+rVV10", "program": "dft", "energy_above_hull_meV_per_atom": 20, "band_gap_eV": 4.9, "magnetic_order": "none"}, "notes_on_the_results": {"notes": ["The gap with spin–orbit coupling is HSE06's, less the 0.08 eV that the coupling takes from the gap in r²SCAN on this structure."], "on_the_method": {"known_error": "In our tests on ten ionic halides to which it gave 4 to 6 eV, HSE06 was 1.1 to 2.6 eV narrower than the measured band gap."}}, "run_times": {"this_property": ["HSE06 single point with band energies (12 atoms, 16 k-points, bands at 2 k-points): 24 s on 16 vCPUs (Intel Xeon).", "r²SCAN single point, 2 runs (12 atoms): 9 s (3×3×3 k-mesh) and 19 s (98 k-points) on 4 vCPUs (Intel Xeon).", "r²SCAN single point with band energies, 2 runs (12 atoms, 3×3×3 k-mesh): 11 s (bands at 3 k-points) and 31 s (bands at 42 k-points) on 4 vCPUs (Intel Xeon).", "r²SCAN+SOC single point with band energies (12 atoms, 3×3×3 k-mesh, with a search for the band edges over many further k-points): 25 s on 16 vCPUs (Intel Xeon).", "Together these used 18 vCPU-minutes.", "Of these, the runs added for a study of the band edges with spin–orbit coupling (methods run: r²SCAN, r²SCAN+SOC) used 11 vCPU-minutes.", "A calculation may also rest on runs that weren't added for it."]}}